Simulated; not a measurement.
{"formula": "Cs2NaSmCl6", "space_group": "Fm-3m", "property": "dielectric response", "method": {"name": "r²SCAN perturbation theory for the field, and r²SCAN+rVV10 finite displacements for the vibrations, at 0 K", "program": "our DFT code", "known_error": "In our tests against measurements, in r²SCAN, electronic permittivities of main-group and closed-shell compounds were typically 4% too high (65 crystals), and static ones under 20 were 4% off (85, mostly measured at room temperature), but no tested crystal had 4f in the core without being an oxide."}, "notes": ["The indices and the reflectance, at normal incidence, hold well below the gap and above the vibrations, and the polarisability is by Clausius and Mossotti's relation.", "Tensors have x along a and y in the plane of a and b, and a Born tensor is that of the atom at its site's listed position, with a row for each direction of the field.", "The listed frequencies are harmonic, at Γ and transverse, with each degenerate set given once, and a negative one is imaginary. Stability away from Γ wasn't calculated.", "The remaining notes are on the crystal's structure and ground state.", "Sm is calculated as trivalent, with its 4f electrons held in the core, so their moment and levels are left out. Its PAW file is pslibrary's, regenerated with an added f projector that was set by agreement with VASP.", "Sm's empty 4f level may really lie below the conduction band, and narrow the gap.", "The gap in r²SCAN+rVV10 is usually too narrow, unless a real 4f level lies inside it."], "caution": "Some of these results are doubtful; see the notes after them.", "structure": {"cell": {"a": 10.742}, "sites": [["Cs", "8c", 0.25, 0.25, 0.25], ["Na", "4a", 0, 0, 0], ["Sm", "4b", 0.5, 0.5, 0.5], ["Cl", "24e", 0.2511, 0, 0]], "relaxed_in": "r²SCAN+rVV10", "starting_structure": "a calculated one from the Materials Project"}, "values": {"static_permittivity": 8.18, "electronic_permittivity": 2.69, "ionic_permittivity": 5.49, "refractive_index": 1.64, "principal_refractive_indices": [1.641, 1.641, 1.641], "birefringence": 0.0, "reflectance_below_the_gap": 0.059, "electronic_polarisability_Å3_per_formula_unit": 26.7, "static_permittivity_tensor": [[8.18, 0, 0], [0, 8.18, 0], [0, 0, 8.18]], "electronic_permittivity_tensor": [[2.69, 0, 0], [0, 2.69, 0], [0, 0, 2.69]], "born_charges_e": [{"site": "Cs", "mean": 1.3}, {"site": "Na", "mean": 1.24}, {"site": "Sm", "mean": 3.51}, {"site": "Cl", "mean": -1.23, "tensor": [[-1.88, 0, 0], [0, -0.9, 0], [0, 0, -0.9]]}], "infrared_active_frequencies_cm-1": [51, 95, 189, 262], "permittivity_that_each_adds": [2.55, 2.25, 0.02, 0.67], "other_optical_frequencies_cm-1": [-10, 44, 70, 117, 241, 295], "highest_polar_longitudinal_frequency_cm-1": 298}, "ground_state": {"method": "r²SCAN+rVV10", "program": "our DFT code", "energy_above_hull_meV_per_atom": 0, "magnetic_order_without_4f_moments": "none"}, "notes_on_the_results": {"notes": ["Of the 5.49 that the ions add to the mean permittivity, 2.55 comes from the vibration at 51 cm⁻¹ (kinetic energy 59% Cs, 22% Cl and 17% Sm), 2.25 from that at 95 cm⁻¹ (67% Cl and 27% Sm) and 0.67 from that at 262 cm⁻¹ (77% Cl and 15% Sm).", "The lowest optical vibration's kinetic energy is 100% Cl, and the highest one's 100% Cl.", "The lowest frequency is too near zero to tell whether the crystal would distort, since for such a vibration a real one under 21 cm⁻¹ can't be told from an imaginary one.", "The structure's symmetry forbids piezoelectricity."]}, "run_times": {"this_property": ["Our DFT code, r²SCAN+rVV10 finite-difference Γ-point phonons with their ground state (10 atoms, 3×3×3 k-mesh): 3.8 min on 16 vCPUs (AMD EPYC).", "Our DFT code, r²SCAN DFPT permittivity and Born charges with their ground state (10 atoms, 3×3×3 k-mesh, 4×4×4 k-mesh for the field's response in a reduced basis, 8×8×8 k-mesh for the sum of the electric susceptibility): 2.6 min on 4 vCPUs (AMD EPYC).", "Together these used 71 vCPU-minutes."]}}